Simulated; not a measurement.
{"formula": "Bi6TeO12", "space_group": "R-3", "property": "lattice thermal conductivity", "of": {"temperature_K": 600}, "method": {"name": "the phonons' Boltzmann equation with three-phonon, four-phonon and isotope scattering, and wave-like tunnelling between branches, on forces from r²SCAN+rVV10", "program": "The DFT code, phono3py 4.13 and FourPhonon 1.3, with our own scripts for the force constants", "known_error": "In our test of r²SCAN near 300 K on 7 crystals with such strongly damped phonons, it was typically a factor of 1.4 from the measured value, and mostly too low."}, "notes": ["The crystal is taken as perfectly ordered, and any mixing of its elements on one kind of site, as in a solid solution, would usually lower the conductivity, and greatly if their masses differ widely.", "The conductivity is a mean over directions, for the perfect lattice as it is at 0 K, whether or not that survives to this temperature.", "The force constants were fitted to the forces in 74 randomly displaced supercells, with Born charges found by perturbation theory with r²SCAN.", "The strongest bonds set the cubic forces' share, which says little of a loosely held atom.", "The carriers' medians are weighted by the heat that each mode carries, and that of the free path needn't be the product of the other two. These medians follow whichever modes still carry the heat, so more scattering can raise them.", "Branches are counted from the lowest at each wavevector.", "The phonons' mesh has 375 wavevectors, and a listed mode's share of the heat is that of all its equivalent wavevectors together. The modes nearest Γ also stand for the longer waves that the mesh misses, so their shares, and those of the lowest frequencies, depend on the mesh. The four-phonon rates are sampled at random, so the lifetime and share of a mode that is scattered mostly that way can be far off.", "Tunnelling between branches is in the conductivity, and is left out of the shares of the heat and of the medians.", "The grains' walls are taken to scatter every phonon. The values by axis within one grain have the bulk crystal's tunnelling.", "Wavevectors q are in the reciprocal axes of the conventional cell. After ≡ comes the shortest equivalent one.", "The vibrations are calculated without spin–orbit coupling, which can shift them with such heavy atoms.", "The remaining notes are on the crystal's structure and ground state.", "Without spin–orbit coupling, a wide gap in r²SCAN+rVV10 of an oxide of Bi is typically within about 10% of the measured edge of absorption.", "With spin–orbit coupling a gap in r²SCAN+rVV10 is usually too narrow, so it needn't be nearer the real one than the gap without."], "caution": "Some of these results are doubtful; see the notes after them.", "values": {"conductivity_W_per_m_K": 1.5, "conductivity_by_axis_W_per_m_K": {"a": 1.2, "b": 1.2, "c": 2.0}, "isotopically_pure_conductivity_W_per_m_K": 1.5, "conductivity_in_100_nm_grains_W_per_m_K": 1.3, "conductivity_by_axis_within_one_100_nm_grain_W_per_m_K": {"a": 1.1, "b": 1.1, "c": 1.8}, "frequency_below_which_heat_is_carried_in_100_nm_grains_cm-1": {"50%": 41, "90%": 191}, "percent_of_heat_by_the_lowest_three_branches_in_100_nm_grains": 72, "lattice_thermal_diffusivity_mm2_per_s": 0.57, "isochoric_heat_capacity_MJ_per_m3_K": 2.57, "heat_carriers": {"median_free_path_nm": 9.4, "median_speed_km_per_s": 2.0, "median_lifetime_ps": 4.4, "percent_of_heat_capacity_that_carries_half_the_heat": 0.91}, "frequency_below_which_heat_is_carried_cm-1": {"50%": 39, "90%": 144}, "percent_of_heat_by_frequency_cm-1": {"0 to 50": 69, "50 to 100": 17, "100 to 150": 4, "150 to 200": 2, "200 to 250": 1, "250 to 300": 2, "300 to 350": 2, "over 350": 4}, "percent_of_heat_by_branch": {"1": 29, "2": 26, "3": 20, "4": 3, "5": 1, "6": 1, "7 to 57": 19}, "modes_that_carry_the_most_heat": [{"branch": 2, "at": "q = (1/5, 0, 0)", "equivalent_wavevectors": 6, "frequency_cm-1": 14, "speed_km_per_s": 2.3, "lifetime_ps": 22, "percent_of_heat": 5.1}, {"branch": 3, "at": "q = (1/5, 0, 0)", "equivalent_wavevectors": 6, "frequency_cm-1": 26, "speed_km_per_s": 3.3, "lifetime_ps": 9.4, "percent_of_heat": 4.5}, {"branch": 1, "at": "q = (1/5, 0, 0)", "equivalent_wavevectors": 6, "frequency_cm-1": 10, "speed_km_per_s": 2.0, "lifetime_ps": 24, "percent_of_heat": 4.2}, {"branch": 3, "at": "q = (0, 1/5, 1/5)", "equivalent_wavevectors": 6, "frequency_cm-1": 39, "speed_km_per_s": 4.2, "lifetime_ps": 4.6, "percent_of_heat": 3.1}, {"branch": 3, "at": "q = (1/5, 0, 1/5)", "equivalent_wavevectors": 6, "frequency_cm-1": 41, "speed_km_per_s": 3.9, "lifetime_ps": 4.4, "percent_of_heat": 2.6}, {"branch": 1, "at": "q = (0, 1/5, 1/5)", "equivalent_wavevectors": 6, "frequency_cm-1": 20, "speed_km_per_s": 2.5, "lifetime_ps": 10, "percent_of_heat": 2.5}, {"branch": 3, "at": "q = (0, 0, 1/5)", "equivalent_wavevectors": 2, "frequency_cm-1": 35, "speed_km_per_s": 4.7, "lifetime_ps": 6.9, "percent_of_heat": 2.4}, {"branch": 2, "at": "q = (1/5, 0, 1/5)", "equivalent_wavevectors": 6, "frequency_cm-1": 24, "speed_km_per_s": 2.2, "lifetime_ps": 11, "percent_of_heat": 2.2}], "heat_capacity_weighted_anharmonic_linewidth_percent_of_frequency": 8.0, "cubic_forces_at_classical_thermal_displacements_percent_of_harmonic": 23, "four_phonon_percent_of_heat_carrying_phonons_scattering": 17, "tunnelling_percent_of_conductivity": 37}, "structure": {"cell": {"a": 10.41, "c": 9.317}, "sites": [["Bi", "18f", 0.0465, 0.2393, 0.6558], ["Te", "3a", 0, 0, 0], ["O", "18f", 0.0428, 0.172, 0.8845], ["O", "18f", 0.039, 0.2019, 0.3902]], "relaxed_in": "r²SCAN+rVV10", "starting_structure": "a calculated one from the Open Quantum Materials Database"}, "ground_state": {"method": "r²SCAN+rVV10", "program": "dft", "energy_above_hull_meV_per_atom": 17, "magnetic_order": "none"}, "notes_on_the_results": {"notes": ["The conductivity would be 14% higher without four-phonon scattering, and 1% higher in the relaxation-time approximation.", "Our own correction for the longest sound waves, which phono3py's mesh samples poorly, gives 9% of the conductivity.", "Tunnelling isn't calculated again for the mean values without four-phonon scattering, with one isotope of each element and in grains, but is held at 0.54 W/(m K).", "By the fitted force constants, the lowest optical mode at Γ is 70 cm⁻¹, moving the atoms mostly perpendicular to c, with 96% of its kinetic energy on Bi; and the lowest mode of the waves that double the cell, at q = (0, 1/2, 1) ≡ (1/2, 1/2, 0), is 36 cm⁻¹, with 78% of its kinetic energy on Bi and 12% on O. Under 40 cm⁻¹ the fit can be off by tens of cm⁻¹, and can hide a weak instability.", "At 600 K its phonons are strongly damped. Heat then also shifts their frequencies, which is left out, and can change the value by a third or more.", "A separate calculation of its harmonic spectrum, by frozen waves, found no imaginary mode at its own wavevectors."]}, "run_times": {"this_property": ["Drawing of randomly displaced supercells: 2 s on 4 vCPUs (AMD EPYC).", "r²SCAN+rVV10 single point, 78 runs: from 6 s (57 atoms, 4 k-points) to 32 s (95 atoms, 2×2×2 k-mesh) on 16 vCPUs (AMD EPYC), summing to 20 min.", "r²SCAN DFPT permittivity and Born charges with their ground state (19 atoms, 54 k-points, further k-points of its own for the field's response): 12 s on 16 vCPUs (AMD EPYC).", "phono3py and FourPhonon, phonon Boltzmann transport with three-phonon scattering and randomly sampled four-phonon processes, after a fit of force constants to given forces (19 atoms, 375 three-phonon q-points): 3.2 min on 16 vCPUs (Intel Xeon).", "Together these used 6.2 vCPU-hours."]}}